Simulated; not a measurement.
{"formula": "LiNiOF2", "space_group": "P2_1/c", "property": "orbital make-up of the electronic states", "method": {"name": "r²SCAN+U (U = 2.4 eV on Ni), with Löwdin's projections of the states", "program": "our DFT code", "known_error": "In our tests on eleven compounds of Cr to Ni, VASP's U, which acts on other orbitals than our DFT code's, gave the d states 1 to 9 points more of the valence edge, in one made the lowest empty state another band's, and moved the d states' centre up by up to 0.4 eV and the anion's p down by up to 0.6 in the five where those were compared, while another choice of orbitals often changes a share by 10 to 60% of itself."}, "notes": ["Our DFT code projects the states on free atoms' orbitals, made orthogonal by Löwdin's method, and our own script averages over energy, so counts and shares are approximate.", "A shell's centre is the mean energy of the middle 80% of its filled states, over all its element's atoms, and its marks are the means around their 10% and 90% points. Its count includes its share of the bonds, so a formally empty shell has one too.", "What a shell has below the lowest energy that is counted, as in the 2s bands of N, O and F, is left out, so its count can be short.", "Energies are from the valence-band top, and states are counted down to −12 eV. A shell may have gaps between its marks, so its centre is a mean and needn't be a level. Weight in a distant band can pull a mark far out, and the centre too.", "The U lowers the filled states of the shell that it acts on and raises the empty ones, so these figures depend on its size.", "The shares of the highest filled and the lowest empty state are means over any states that are degenerate with them. Those within 0.3 eV can differ, since a flatter band nearby can outweigh that state.", "The rest of the states lies in shells that aren't named, such as most elements' outer s, or in no orbital, as between the atoms. Most metals' empty p shells aren't projected on, so their neighbours' counts and shares take in part of that weight.", "The remaining notes are on the crystal's structure and ground state.", "In our tests on five chlorides and bromides, the gap in r²SCAN with a U was up to 1.5 eV too narrow. We have tested no fluoride, whose gap may be several eV too narrow.", "r²SCAN+U can choose the wrong magnetic order, or give one to a crystal that really has none."], "structure": {"cell": {"a": 4.924, "b": 4.886, "c": 9.222, "beta": 120.21}, "sites": [["Li", "4e", 0.2244, 0.0357, 0.7582], ["Ni", "2a", 0, 0, 0], ["Ni", "2d", 0.5, 0, 0.5], ["O", "4e", 0.4381, 0.1022, 0.0375], ["F", "4e", 0.1429, 0.0835, 0.2462], ["F", "4e", 0.2292, 0.6414, 0.0856]], "relaxed_in": "r²SCAN+U (U = 2.4 eV on Ni)", "starting_structure": "a calculated one from the Alexandria database"}, "values": {"filled_shells": {"Ni 3d": {"electrons_per_atom": 8.2, "centre_eV": -2.9, "lower_mark_eV": -5.8, "upper_mark_eV": -1.5}, "O 2p": {"electrons_per_atom": 4.6, "centre_eV": -3.4, "lower_mark_eV": -6.4, "upper_mark_eV": -0.2}, "F 2p": {"electrons_per_atom": 5.8, "centre_eV": -4.24, "lower_mark_eV": -6.0, "upper_mark_eV": -2.2}}, "shares_within_0.3_eV_of_the_valence_band_top_percent": {"O 2p": 72, "Ni 3d": 19, "F 2p": 6, "the rest": 3}, "shares_within_0.3_eV_of_the_conduction_band_bottom_percent": {"Ni 3d": 78, "O 2p": 11, "F 2p": 4, "the rest": 7}, "shares_of_the_highest_filled_state_percent": {"O 2p": 67, "Ni 3d": 19, "F 2p": 11, "the rest": 3}, "shares_of_the_lowest_empty_state_percent": {"Ni 3d": 72, "O 2p": 14, "F 2p": 2, "the rest": 12}}, "ground_state": {"method": "r²SCAN+U", "program": "our DFT code", "energy_above_hull_meV_per_atom": 121, "magnetic_order": "antiferromagnetic"}, "run_times": {"this_property": ["Our DFT code, r²SCAN+U single point with density of states (40 atoms, 4×4×4 k-mesh, 448-point k-mesh for the density of states, spin-polarised): 4.4 min on 16 vCPUs (Intel Xeon)."]}}